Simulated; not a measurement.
{"formula": "CsAmMo2O8", "space_group": "Pccm", "property": "magnetic ground state among collinear orders", "method": {"name": "r²SCAN", "program": "dft", "known_error": "On compounds of Ce, Yb and the actinides in our tests, it told rightly whether a magnet has a net moment or is an antiferromagnet in 29 of 41, and gave moments to 30 of 43 that have no magnetic order."}, "notes": ["The moments are spins alone, and a site's is that within a sphere whose radius is about 0.4 of its atom's shortest bond.", "The values with spin–orbit coupling rest on a further run, with no atom moved and the spins started along c. All the others leave it out.", "Nearly all the compounds of Am from which the hull is built are copies of like elements' compounds, so a missing competing phase is likelier than usual.", "A partly filled 5f shell has several states in r²SCAN, and a calculation can end in one that is up to 0.1 eV per atom above the lowest, with another gap and another ranking of the magnetic orders. In our tests against measurement, r²SCAN bound trivalent americium too weakly, by about 0.8 eV for each Am atom, and tetravalent by 0.4. So it can make americium divalent where it really isn't.", "The moments on americium are the spins alone, without the orbital moment. In trivalent americium, the usual kind, the orbital moment cancels the spin, so americium may really have no moment.", "r²SCAN puts the filled 5f levels of americium too high and the empty ones too low, so the real gap may be much wider than r²SCAN's, as it was by 1.5 to 2 eV in our tests of three dioxides.", "With spin–orbit coupling a gap in r²SCAN is usually too narrow, so it needn't be nearer the real one than the gap without."], "caution": "Some of these results are doubtful; see the notes after them.", "structure": {"cell": {"a": 5.13, "b": 9.595, "c": 8.162}, "sites": [["Cs", "2e", 0, 0, 0.25], ["Am", "2g", 0, 0.5, 0.25], ["Mo", "4q", 0.4784, 0.3027, 0], ["O", "4q", 0.2591, 0.5662, 0], ["O", "4q", 0.3788, 0.8593, 0], ["O", "8r", 0.266, 0.3088, 0.1725]], "relaxed_in": "r²SCAN", "starting_structure": "a guess, made by putting other elements into another crystal's structure, with its cell estimated from like compounds, by learned potentials and a fit to DFT's volumes"}, "values": {"magnetic_order": "antiferromagnetic", "kind_of_order_is_decided_in_this_method": true, "net_moment_μB_per_formula_unit": 0.0, "site_moments_μB": {"Am": [5.43, -5.43]}, "with_spin_orbit": {"sizes_of_spin_moments_μB": {"Am": 5.24}}, "without_it_on_the_same_k_points": {"sizes_of_spin_moments_μB": {"Am": 5.43}}, "list_of_orders": [{"order": "the ground state's order (spins opposed in all of the Am–Am pairs at 4.08 Å, none at 5.13 Å and none at 9.60 Å)", "energy_meV_per_magnetic_atom": -1.2}, {"order": "spins opposed in all of the Am–Am pairs at 4.08 Å, none at 5.13 Å and all at 9.60 Å", "energy_meV_per_magnetic_atom": -1.2}, {"order": "spins opposed in half of the Am–Am pairs at 4.08 Å, none at 5.13 Å and none at 9.60 Å", "energy_meV_per_magnetic_atom": -0.6}, {"order": "spins opposed in half of the Am–Am pairs at 4.08 Å, none at 5.13 Å and all at 9.60 Å", "energy_meV_per_magnetic_atom": -0.6}, {"order": "parallel spins", "energy_meV_per_magnetic_atom": 0}]}, "ground_state": {"method": "r²SCAN", "program": "dft", "energy_above_hull_meV_per_atom": 0}, "notes_on_the_results": {"notes": ["By their coarse meshes of k-points, the list's energies can be several meV off.", "Spins are opposed in all of the Am–Am pairs at 4.08 Å and in none at 5.13 Å. The spins form alternating (001) layers, 4.1 Å apart.", "This is the lowest state found from 12 collinear starts. The list's distances and energies, per Am, are from rougher runs with fewer k-points, on the structure relaxed from parallel spins. With the full k-points, and relaxed only where that promised a gain, this state lies 1.2 meV per Am below parallel spins. Relaxing this order promised next to no gain, so its structure is the one to which the parallel start relaxed. The list leaves out further states, from −0.6 up."]}}